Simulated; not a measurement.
{"formula": "NaRhZrO4", "space_group": "Imma", "property": "point defect", "of": {"defect": "Zr on Rh's site"}, "method": {"name": "HSE06 supercell at one k-point, with the atoms held where r²SCAN left them after a search in PBEsol, and corrected for its size", "program": "VASP 6.6.1, with our DFT code for the band gap and the permittivities, and pydefect 0.10.1 for the correction"}, "notes": ["Charges from +1 to −1 were calculated, in a supercell of 84 atoms whose images lie 10.7 Å apart. There, at one mean-value k-point, away from Γ, VASP relaxed twelve defect structures with PBEsol, and then, with r²SCAN, the best at each charge that the defect held. A relaxation stops, often at its first step in the second functional, once it is predicted to gain under 4 meV more in the first or 8 meV in the second, and that gain is counted. One that runs out of steps may have up to 50 meV left. The size correction (after Kumagai and Oba) uses a static permittivity of 17 to 20 by axis.", "Where Zr has a partly filled d or f shell, its levels are less sure, since its structures and spins come from semilocal functionals, and a hybrid too can misplace such a shell.", "Each charge's spin was chosen at a k-point that splits degenerate levels, and in PBEsol unless another came close there, so a higher one may be the true one. Only the nearest neighbours are listed, so longer bonds may be left out.", "The remaining notes are on the crystal's structure and ground state.", "In our tests on compounds of Rh, Ir, Pd, Pt or Au with oxygen or a halogen, the gap in r²SCAN was typically 30 to 50% narrower than HSE06's, which may itself be too wide."], "structure": {"cell": {"a": 6.469, "b": 6.528, "c": 8.451}, "sites": [["Na", "4e", 0, 0.25, 0.6178], ["Rh", "4c", 0.25, 0.25, 0.25], ["Zr", "4a", 0, 0, 0], ["O", "8h", 0, 0.0485, 0.2469], ["O", "8i", 0.2067, 0.25, 0.0043]], "relaxed_in": "r²SCAN", "starting_structure": "a calculated one from the Alexandria database"}, "values": {"host_band_gap_eV": 3.08, "stable_charges": [1, 0, -1], "transition_levels": [{"charges": "+1/0", "above_valence_band_eV": 1.9, "below_conduction_band_eV": 1.18}, {"charges": "0/-1", "above_valence_band_eV": 2.45, "below_conduction_band_eV": 0.63}]}, "ground_state": {"method": "r²SCAN", "program": "our DFT code", "energy_above_hull_meV_per_atom": 107, "magnetic_order": "none"}, "notes_on_the_results": {"notes": ["VASP then ran HSE06 on three of the defect's structures and on the perfect cell, with the atoms held. Those are the states that were stable in r²SCAN or might become so, with any other spin that lay lowest in PBEsol but that neither of the two could hold, and the hybrid hasn't tested any other charge. The valence-band top is the perfect cell's highest level, moved by r²SCAN's step from its k-point to the true top, and the gap of 3.1 eV is HSE06's by our DFT code.", "As the Fermi level rises through the gap, the defect's charge goes from +1 to 0, then −1. (+1/0) lies 1.90 eV above the valence-band top and 1.18 eV below the conduction-band bottom. (0/−1) lies 2.45 eV above the valence-band top and 0.63 eV below the conduction-band bottom.", "Counting from the valence-band top, the study from r²SCAN's energies, in the same gap, has (+1/0) at 1.95 eV; (0/−1) at 2.24 eV.", "At a charge of +1, it has 6 O at 2.11 Å, where Rh had 6 O at 2.09 Å. At a charge of 0, with one unpaired electron and 80% of the atoms' spin on one Rh, it has 6 O at 2.03 to 2.14 Å, where Rh had 6 O at 2.09 Å. At a charge of −1, it has 6 O at 2.00 to 2.17 Å, where Rh had 6 O at 2.09 Å, and one O atom has moved 1.0 Å off its site.", "In the study in r²SCAN, the last electron at a charge of −1 is bound hardly more deeply, if at all, than one that traps itself in the perfect crystal, which gains at least 0.78 eV with its self-interaction avoided. So it may belong or pass to the host, and that charge may not be stable. In such a compound of Rh, HSE06's gap may be too wide as well as too narrow, and the levels' depths err with it."], "on_the_method": {"known_error": "This sort of defect wasn't checked systematically, but donors' levels deeper than 0.1 eV were 0.3 eV from measured ones on average, and anion vacancies' 0.5 eV."}}, "run_times": {"this_property": ["Our DFT code, r²SCAN single point (14 atoms, 4×4×4 k-mesh): 6 s on 4 vCPUs (Intel Xeon).", "Our DFT code, HSE06 single point with band energies (14 atoms, 4×4×4 k-mesh, bands at 4 k-points): 80 s on 16 vCPUs (Intel Xeon).", "Our DFT code, r²SCAN single point with band energies (14 atoms, 5×5×5 k-mesh, bands at 4 k-points): 10 s on 4 vCPUs (Intel Xeon).", "Our DFT code, r²SCAN DFPT Γ-point phonons, permittivity and Born charges with their ground state (14 atoms, 96 k-points, further k-points of its own for the field's response): 65 s on 16 vCPUs (Intel Xeon).", "pydefect, finite-size charge corrections, 13 runs: 2 to 3 s each on 4 vCPUs (AMD EPYC), summing to 36 s.", "Its runs, timed or not, include those on the perfect crystal, and the semilocal search for the defect's structures."]}}